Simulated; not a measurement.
{"material": "Ru(0001) on B-ended TiB₂(0001) (aluminium diboride structure)", "family": "metal films on borides", "design": {"metal": "Ru(0001)", "substrate": "TiB2(0001):B"}, "interface": "Ru(0001) on B-ended TiB₂(0001) (aluminium diboride structure)", "metal_structure": "hcp", "model": "A clean film on a clean face, at 0 K. It is strained to a common cell with at least six of its atoms to a layer, and never to a smaller one or a multiple of that, even where the two lattices match, so it usually meets the face at many different sites. The work of adhesion is the work to part them, or twice the metal's surface energy if that is less. The contact angle follows from it by the Young–Dupré equation.", "method": "r²SCAN+rVV10 with PAW at 450 eV, in the DFT code. The learned potential PET-MAD searched for the face's reconstruction and the film's placing, and DFT relaxed the lowest that it found, with the ceramic's lower half held and the film's outer layers rigid. There is no dipole correction. Each material's crystal and surface energy, and an insulator's band edges, were calculated once beforehand, and aren't among this design's timed runs.", "check_against_measurements": {"summary": "The work of adhesion was compared with published wetting, mostly read at second hand (Samsonov 1973, Passerone 2006 and 2007, and others). Nearly all is of liquid drops, whose works were divided by 0.78, the median ratio of the liquids' measured tensions to the calculated surface energies. On 18 pairs, changes were 1.21 J/m² off, against 1.36 for predicting none. All 18 were calculated to wet fully, though 13 were measured at over 90°, perhaps on oxidised faces. Each value is then twice the metal's surface energy, whatever the substrate. With one disputed pair, Cu on TiB₂, the method is no better than predicting no change. The height is unchecked. Those pairs are all on TiB₂, ZrB₂ and HfB₂, so the other borides are unchecked, as are films of Sb, Bi and compounds.", "properties": {"work of adhesion": {"bar": "missed, with an error in a change of 1.21 J/m² where at most 0.45 was allowed, and 55% of signs right where 80% were needed", "least_change_taken_as_resolved": "1.3 J/m²"}}}, "work_of_adhesion_J_per_m2": 5.39, "work_to_part_J_per_m2": 5.39, "work_to_part_before_sides_relax_J_per_m2": 5.85, "work_to_part_by_PET_MAD_J_per_m2": 4.15, "given_back_as_sides_relax_J_per_m2": {"film": 0.29, "ceramic": 0.17}, "contact_angle_degrees": 48, "metal_surface_energy_J_per_m2": 3.24, "ceramic_surface_energy_mean_of_both_faces_J_per_m2": 4.68, "first_layer_above_highest_ceramic_atom_angstrom": 1.92, "first_layer_to_nearest_ceramic_atom": {"Ru–Ti": {"least_angstrom": 3.08, "mean_angstrom": 3.72, "film_atoms": 9, "film_atoms_near_the_least": 1, "near_means_within_angstrom": 0.35}, "Ru–B": {"least_angstrom": 2.13, "mean_angstrom": 2.23, "film_atoms": 9, "film_atoms_near_the_least": 9, "near_means_within_angstrom": 0.35}}, "in_the_top_angstrom_of_a_cell_of_the_bare_face": "2 B", "area_angstrom2": 55.4, "film_principal_strains": [-0.0111, -0.0111], "angle_as_laid_between_film_shortest_in_plane_bond_and_face_shortest_repeat_degrees": 19.1, "k_mesh": [4, 4, 1], "structure_relaxed_by_PET_MAD": {"cell_angstrom": [[-7.556, 2.618, 0.0], [1.511, -7.853, 0.0], [0.0, 0.0, 27.374]], "elements": ["Ti", "Ti", "Ti", "Ti", "Ti", "Ti", "Ti", "B", "B", "B", "B", "B", "B", "B", "B", "B", "B", "B", "B", "B", "B", "Ti", "Ti", "Ti", "Ti", "Ti", "Ti", "Ti", "B", "B", "B", "B", "B", "B", "B", "B", "B", "B", "B", "B", "B", "B", "Ti", "Ti", "Ti", "Ti", "Ti", "Ti", "Ti", "B", "B", "B", "B", "B", "B", "B", "B", "B", "B", "B", "B", "B", "B", "Ru", "Ru", "Ru", "Ru", "Ru", "Ru", "Ru", "Ru", "Ru", "Ru", "Ru", "Ru", "Ru", "Ru", "Ru", "Ru", "Ru", "Ru", "Ru", "Ru", "Ru", "Ru", "Ru", "Ru", "Ru", "Ru", "Ru", "Ru", "Ru", "Ru", "Ru", "Ru", "Ru", "Ru", "Ru", "Ru"], "positions_angstrom": [[-3.022, -5.235, 5.5], [-4.534, -2.617, 5.5], [-6.045, 0.0, 5.5], [0.0, -5.235, 5.5], [-1.511, -2.617, 5.5], [-3.022, 0.0, 5.5], [-6.045, -5.235, 5.5], [-3.022, -3.49, 7.03], [-4.534, -0.872, 7.03], [-6.045, 1.745, 7.03], [0.0, -3.49, 7.03], [-1.511, -0.872, 7.03], [-1.511, -6.108, 7.03], [-6.045, -3.49, 7.03], [-1.511, -4.363, 7.03], [-3.022, -1.745, 7.03], [-4.534, 0.873, 7.03], [-6.045, -1.745, 7.03], [0.0, -1.745, 7.03], [0.0, -6.98, 7.03], [-4.534, -4.363, 7.03], [-3.022, -5.235, 8.648], [-4.534, -2.618, 8.648], [-6.045, -0.0, 8.648], [-0.0, -5.235, 8.648], [-1.511, -2.618, 8.648], [-3.022, -0.0, 8.648], [0.0, 0.0, 8.648], [-3.021, -3.493, 10.26], [-4.535, -0.873, 10.265], [-6.041, 1.746, 10.26], [0.002, -3.492, 10.265], [-1.51, -0.873, 10.247], [-1.512, -6.107, 10.26], [-6.043, -3.488, 10.265], [-1.513, -4.364, 10.26], [-3.02, -1.745, 10.263], [-4.533, 0.876, 10.26], [-6.044, -1.745, 10.244], [0.0, -1.743, 10.262], [0.0, -6.981, 10.263], [-4.53, -4.363, 10.261], [-3.02, -5.234, 11.909], [-4.52, -2.614, 11.87], [-6.05, 0.009, 11.869], [-0.001, -5.246, 11.87], [-1.5, -2.625, 11.87], [-3.032, -0.003, 11.87], [0.005, 0.012, 11.869], [-2.98, -3.468, 13.473], [-4.566, -0.914, 13.532], [-6.084, 1.767, 13.471], [0.057, -3.5, 13.532], [-1.508, -0.874, 13.303], [-1.509, -6.156, 13.472], [-6.062, -3.442, 13.528], [-1.465, -4.387, 13.484], [-2.985, -1.714, 13.506], [-4.574, 0.846, 13.482], [-6.042, -1.746, 13.293], [-0.042, -1.732, 13.505], [0.014, -7.028, 13.508], [-4.533, -4.316, 13.484], [-8.047, -3.502, 15.499], [-9.062, 1.748, 15.458], [-5.536, -4.365, 15.502], [-8.565, -0.868, 15.503], [-6.562, 0.875, 15.5], [-10.576, -2.616, 14.948], [-6.039, -1.741, 15.441], [-11.574, 2.623, 15.501], [-11.068, 0.017, 15.501], [-10.057, 2.929, 17.585], [-9.588, 0.296, 17.586], [-7.542, 2.02, 17.586], [-9.091, -2.318, 17.585], [-7.049, -0.597, 17.594], [-12.569, 3.807, 17.583], [-6.526, -3.19, 17.594], [-12.098, 1.178, 17.594], [-11.571, -1.479, 17.585], [-8.053, -3.486, 19.746], [-9.06, 1.749, 19.746], [-5.534, -4.359, 19.746], [-8.556, -0.869, 19.746], [-6.542, 0.876, 19.746], [-10.572, -2.614, 19.746], [-6.038, -1.741, 19.746], [-11.579, 2.622, 19.746], [-11.075, 0.004, 19.746], [-10.068, 2.912, 21.874], [-9.564, 0.295, 21.874], [-7.549, 2.04, 21.874], [-9.06, -2.323, 21.874], [-7.045, -0.578, 21.874], [-12.586, 3.785, 21.874], [-6.542, -3.195, 21.874], [-12.083, 1.167, 21.874], [-11.579, -1.45, 21.874]]}, "structure_relaxed_by_DFT": {"cell_angstrom": [[-7.556, 2.618, 0.0], [1.511, -7.853, 0.0], [0.0, 0.0, 27.374]], "elements": ["Ti", "Ti", "Ti", "Ti", "Ti", "Ti", "Ti", "B", "B", "B", "B", "B", "B", "B", "B", "B", "B", "B", "B", "B", "B", "Ti", "Ti", "Ti", "Ti", "Ti", "Ti", "Ti", "B", "B", "B", "B", "B", "B", "B", "B", "B", "B", "B", "B", "B", "B", "Ti", "Ti", "Ti", "Ti", "Ti", "Ti", "Ti", "B", "B", "B", "B", "B", "B", "B", "B", "B", "B", "B", "B", "B", "B", "Ru", "Ru", "Ru", "Ru", "Ru", "Ru", "Ru", "Ru", "Ru", "Ru", "Ru", "Ru", "Ru", "Ru", "Ru", "Ru", "Ru", "Ru", "Ru", "Ru", "Ru", "Ru", "Ru", "Ru", "Ru", "Ru", "Ru", "Ru", "Ru", "Ru", "Ru", "Ru", "Ru", "Ru", "Ru", "Ru"], "positions_angstrom": [[-3.022, -5.235, 5.5], [-4.534, -2.617, 5.5], [-6.045, 0.0, 5.5], [0.0, -5.235, 5.5], [-1.511, -2.617, 5.5], [-3.022, 0.0, 5.5], [-6.045, -5.235, 5.5], [-3.022, -3.49, 7.03], [-4.534, -0.872, 7.03], [-6.045, 1.745, 7.03], [0.0, -3.49, 7.03], [-1.511, -0.872, 7.03], [-1.511, -6.108, 7.03], [-6.045, -3.49, 7.03], [-1.511, -4.363, 7.03], [-3.022, -1.745, 7.03], [-4.534, 0.873, 7.03], [-6.045, -1.745, 7.03], [0.0, -1.745, 7.03], [0.0, -6.98, 7.03], [-4.534, -4.363, 7.03], [-3.022, -5.235, 8.648], [-4.534, -2.618, 8.648], [-6.045, 0.0, 8.648], [0.0, -5.235, 8.648], [-1.511, -2.618, 8.648], [-3.022, 0.0, 8.648], [0.0, 0.0, 8.648], [-3.024, -3.493, 10.253], [-4.536, -0.871, 10.254], [-6.042, 1.745, 10.253], [0.0, -3.493, 10.254], [-1.511, -0.873, 10.248], [-1.513, -6.105, 10.252], [-6.043, -3.489, 10.254], [-1.515, -4.363, 10.252], [-3.021, -1.747, 10.254], [-4.532, 0.876, 10.252], [-6.045, -1.745, 10.25], [0.001, -1.743, 10.255], [-0.002, -6.981, 10.254], [-4.532, -4.366, 10.251], [-3.022, -5.236, 11.887], [-4.524, -2.622, 11.86], [-6.047, 0.009, 11.86], [-0.008, -5.242, 11.86], [-1.51, -2.629, 11.86], [-3.033, 0.005, 11.86], [0.01, 0.006, 11.86], [-2.987, -3.475, 13.445], [-4.552, -0.902, 13.482], [-6.075, 1.768, 13.445], [0.035, -3.494, 13.478], [-1.51, -0.872, 13.295], [-1.516, -6.146, 13.445], [-6.06, -3.459, 13.481], [-1.48, -4.384, 13.447], [-2.998, -1.718, 13.475], [-4.567, 0.857, 13.446], [-6.044, -1.745, 13.299], [-0.035, -1.74, 13.477], [0.013, -7.014, 13.475], [-4.531, -4.327, 13.447], [-8.042, -3.5, 15.464], [-9.066, 1.751, 15.436], [-5.544, -4.366, 15.469], [-8.562, -0.86, 15.463], [-6.567, 0.869, 15.468], [-10.578, -2.615, 14.97], [-6.043, -1.743, 15.424], [-11.576, 2.62, 15.465], [-11.078, 0.023, 15.464], [-10.06, 2.933, 17.555], [-9.595, 0.296, 17.552], [-7.543, 2.015, 17.554], [-9.089, -2.31, 17.541], [-7.054, -0.584, 17.558], [-12.568, 3.797, 17.542], [-6.542, -3.197, 17.558], [-12.09, 1.171, 17.557], [-11.584, -1.477, 17.547], [-8.057, -3.49, 19.67], [-9.064, 1.746, 19.67], [-5.538, -4.362, 19.67], [-8.56, -0.872, 19.67], [-6.545, 0.873, 19.67], [-10.576, -2.617, 19.67], [-6.042, -1.744, 19.67], [-11.583, 2.618, 19.67], [-11.079, 0.0, 19.67], [-10.072, 2.909, 21.798], [-9.568, 0.291, 21.798], [-7.553, 2.037, 21.798], [-9.064, -2.326, 21.798], [-7.049, -0.581, 21.798], [-12.59, 3.782, 21.798], [-6.545, -3.199, 21.798], [-12.087, 1.164, 21.798], [-11.583, -1.454, 21.798]]}, "run_times": ["search of a film's placings with PET-MAD (99 atoms): 46 s on 16 vCPUs (Intel Xeon).", "r²SCAN+rVV10 relaxation of a slab, 5 runs (36 to 99 atoms): 65 to 254 s each on 16 vCPUs (AMD EPYC, Intel Xeon)."]}